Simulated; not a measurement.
{"formula": "Cs2YGaI6", "space_group": "Fm-3m", "property": "refractive index and optical absorption", "method": {"name": "r²SCAN+rVV10 by independent particles, moved to HSE06's gap, without excitons, local fields, phonons or spin–orbit coupling", "program": "dft", "known_error": "In our tests on 54 crystals with direct gaps over 1.2 eV, it missed the refractive index measured below the gap by 3% on average, while Abbe numbers were about a quarter too high, and absorption near the edge was often only half the measured."}, "notes": ["If p, d or f levels of I form a band edge, spin–orbit coupling mixes them, which can brighten a weak or forbidden transition, though not one that parity forbids.", "The onsets share the error of HSE06's gap. In our tests on 31 oxides and halides of Zn, Cd, Ga, In, Ge, Sn or Sb, HSE06's gap was nearly always narrower than the measured one, by 0.55 eV on average.", "The remaining notes are on the crystal's structure and ground state.", "The gap of a halide in r²SCAN+rVV10 is typically 25 to 35% too narrow, by our tests."], "caution": "Some of these results are doubtful; see the notes after them.", "values": {"refractive_index_at_long_wavelengths": 2.06, "electronic_permittivity": 4.23, "refractive_index_at_589_nm": 2.17, "abbe_number": 12, "onset_of_direct_absorption_at_1_per_μm_eV": 3.36, "onset_above_band_gap_eV": 0.14, "onset_of_direct_absorption_at_10_per_μm_eV": 3.96, "direct_absorption_at_589_nm_per_μm": 0, "efficiency_of_an_ideal_solar_cell_0.5_μm_thick_by_direct_absorption_percent": 2.1}, "structure": {"cell": {"a": 12.218}, "sites": [["Cs", "8c", 0.25, 0.25, 0.25], ["Y", "4a", 0, 0, 0], ["Ga", "4b", 0.5, 0.5, 0.5], ["I", "24e", 0.2454, 0, 0]], "relaxed_in": "r²SCAN+rVV10", "starting_structure": "a calculated one from the Alexandria database"}, "ground_state": {"method": "r²SCAN+rVV10", "program": "dft", "energy_above_hull_meV_per_atom": 57, "magnetic_order": "none"}, "notes_on_the_results": {"notes": ["Every transition is moved up by 0.44 eV, which makes the least direct gap 3.22 eV, as in HSE06. That is also its band gap.", "The transition across r²SCAN+rVV10's least direct gap, at L, is weak: its Kane energy 2|p|²/m is 0.40 eV, as a mean over polarisations. The first transition at that point whose mean Kane energy is 1 eV or more lies 0.25 eV higher.", "Up to 10 eV, the mean ε₂, smoothed by 0.1 eV, has peaks of 7.2 at 4.6 eV, 5.8 at 7.0 eV, 4.2 at 7.8 eV and 3.7 at 9.2 eV.", "Spin–orbit coupling, which is left out, narrows the least direct gap by 0.09 eV, and may move the onsets by as much."]}, "run_times": {"this_property": ["HSE06 single point with band energies (10 atoms, 3×3×3 k-mesh, bands at 3 k-points): 44 s on 16 vCPUs (Intel Xeon).", "r²SCAN+rVV10 single point with independent-particle optics (10 atoms, 4×4×4 k-mesh, 152 bands, k·p interpolation between the k-points): 71 s on 4 vCPUs (Intel Xeon).", "r²SCAN+rVV10 single point with independent-particle optics (10 atoms, 4×4×4 k-mesh, 1 k-point for the optics, 34 empty bands): 39 s on 4 vCPUs (Intel Xeon).", "Together these used 19 vCPU-minutes."]}}